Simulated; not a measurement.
{"formula": "KGd(CO3)F2", "space_group": "Fddd", "property": "infrared spectrum", "method": {"name": "r²SCAN, from the harmonic vibrations at Γ and the Born charges, with those charges from Berry phases, and with the electronic permittivity in HSE06", "program": "dft", "known_error": "In our tests of r²SCAN on 200 measured infrared and Raman lines of 41 crystals, half of the frequencies were within 1.6% and nine in ten within 7%, soft ones worst, but no intensity was compared with a measurement; none of those tests was on a magnet."}, "notes": ["In our tests HSE06's electronic permittivity was 5% below the measured one in MnO, and 7 to 25% below PBEsol+U's in four oxides.", "By symmetry, the optical modes are 10Ag + 11B1g + 13B2g + 14B3g, seen in Raman spectra alone; 10B1u + 12B2u + 13B3u, seen in infrared spectra alone; and 10Au, seen in neither.", "Only a few kinds of bond are examined in naming a mode's motion, so it may also stretch others.", "The lines are at their harmonic, transverse frequencies. Stability away from Γ wasn't calculated. Intensities are areas, averaged over directions and for a mole of the formula as it's written. A relative one has the largest as 100, and is null where symmetry forbids the line. Brackets give the direction of the field that is absorbed. Only the main shares of the kinetic energy are given.", "The remaining notes are on the crystal's structure and ground state.", "The gap in r²SCAN is typically 20 to 30% too narrow, by our tests.", "r²SCAN can choose the wrong magnetic order, or give one to a crystal that really has none."], "caution": "Some of these results are doubtful; see the notes after them.", "structure": {"origin_choice": 2, "cell": {"a": 6.992, "b": 11.133, "c": 21.879}, "sites": [["K", "16g", 0.125, 0.125, 0.0428], ["Gd", "16f", 0.125, 0.4423, 0.125], ["C", "16g", 0.125, 0.125, 0.503], ["O", "16g", 0.125, 0.125, 0.5625], ["O", "32h", 0.035, 0.3755, 0.0255], ["F", "32h", 0.0605, 0.0197, 0.8909]], "relaxed_in": "r²SCAN", "starting_structure": "a measured one from the Crystallography Open Database"}, "values": {"infrared_active_lines": 35, "strongest_line_cm-1": 1389, "its_intensity_km_per_mol": 1838, "total_intensity_km_per_mol": 4800, "highest_polar_longitudinal_frequency_cm-1": 1536, "lines": [{"frequency_cm-1": 12, "symmetry": "B3g", "relative_intensity": null, "raman_active": true, "kinetic_energy": "F 52%, Gd 27%"}, {"frequency_cm-1": 47, "symmetry": "B2g", "relative_intensity": null, "raman_active": true, "kinetic_energy": "Gd 55%, F 33%"}, {"frequency_cm-1": 52, "symmetry": "B3u (∥ a)", "relative_intensity": 0, "raman_active": false, "kinetic_energy": "F 75%"}, {"frequency_cm-1": 64, "symmetry": "B2u (∥ b)", "relative_intensity": 0, "raman_active": false, "kinetic_energy": "F 55%, K 23%, O 20%"}, {"frequency_cm-1": 79, "symmetry": "B2g", "relative_intensity": null, "raman_active": true, "kinetic_energy": "K 38%, F 28%, O 19%"}, {"frequency_cm-1": 82, "symmetry": "B3g", "relative_intensity": null, "raman_active": true, "kinetic_energy": "Gd 49%, K 35%"}, {"frequency_cm-1": 86, "symmetry": "B3u (∥ a)", "relative_intensity": 0, "raman_active": false, "kinetic_energy": "K 46%, Gd 35%, O 17%"}, {"frequency_cm-1": 94, "symmetry": "B2u (∥ b)", "relative_intensity": 0, "raman_active": false, "kinetic_energy": "K 67%, F 20%"}, {"frequency_cm-1": 94, "symmetry": "B1g", "relative_intensity": null, "raman_active": true, "kinetic_energy": "K 59%, F 27%"}, {"frequency_cm-1": 106, "symmetry": "B3g", "relative_intensity": null, "raman_active": true, "kinetic_energy": "Gd 77%"}, {"frequency_cm-1": 109, "symmetry": "B2g", "relative_intensity": null, "raman_active": true, "kinetic_energy": "K 63%, F 27%"}, {"frequency_cm-1": 112, "symmetry": "B1u (∥ c)", "relative_intensity": 1, "raman_active": false, "kinetic_energy": "K 77%"}, {"frequency_cm-1": 122, "symmetry": "B3g", "relative_intensity": null, "raman_active": true, "kinetic_energy": "K 56%, F 29%"}, {"frequency_cm-1": 122, "symmetry": "Ag", "relative_intensity": null, "raman_active": true, "kinetic_energy": "K 66%, F 20%"}, {"frequency_cm-1": 123, "symmetry": "B3u (∥ a)", "relative_intensity": 0, "raman_active": false, "kinetic_energy": "Gd 47%, K 30%"}, {"frequency_cm-1": 127, "symmetry": "B1g", "relative_intensity": null, "raman_active": true, "kinetic_energy": "Gd 48%, K 33%"}, {"frequency_cm-1": 129, "symmetry": "Au", "relative_intensity": null, "raman_active": false, "kinetic_energy": "Gd 53%, K 33%"}, {"frequency_cm-1": 136, "symmetry": "Ag", "relative_intensity": null, "raman_active": true, "kinetic_energy": "Gd 80%"}, {"frequency_cm-1": 141, "symmetry": "B3u (∥ a)", "relative_intensity": 0, "raman_active": false, "kinetic_energy": "K 43%, O 38%"}, {"frequency_cm-1": 153, "symmetry": "B2u (∥ b)", "relative_intensity": 0, "raman_active": false, "kinetic_energy": "O 72%", "motion": "shifts CO₃ groups"}, {"frequency_cm-1": 153, "symmetry": "B3u (∥ a)", "relative_intensity": 6, "raman_active": false, "kinetic_energy": "O 39%, K 27%, Gd 17%"}, {"frequency_cm-1": 153, "symmetry": "B3g", "relative_intensity": null, "raman_active": true, "kinetic_energy": "O 69%, K 16%, C 15%", "motion": "shifts CO₃ groups"}, {"frequency_cm-1": 154, "symmetry": "Au", "relative_intensity": null, "raman_active": false, "kinetic_energy": "K 61%, Gd 23%"}, {"frequency_cm-1": 159, "symmetry": "B1u (∥ c)", "relative_intensity": 4, "raman_active": false, "kinetic_energy": "O 38%, F 37%, Gd 23%"}, {"frequency_cm-1": 160, "symmetry": "B2g", "relative_intensity": null, "raman_active": true, "kinetic_energy": "O 54%, K 20%", "motion": "shifts CO₃ groups"}, {"frequency_cm-1": 168, "symmetry": "B2u (∥ b)", "relative_intensity": 4, "raman_active": false, "kinetic_energy": "K 53%, O 35%"}, {"frequency_cm-1": 169, "symmetry": "B3u (∥ a)", "relative_intensity": 3, "raman_active": false, "kinetic_energy": "O 60%, K 19%", "motion": "shifts CO₃ groups"}, {"frequency_cm-1": 169, "symmetry": "B3g", "relative_intensity": null, "raman_active": true, "kinetic_energy": "K 44%, O 24%, F 17%"}, {"frequency_cm-1": 177, "symmetry": "Au", "relative_intensity": null, "raman_active": false, "kinetic_energy": "F 76%"}, {"frequency_cm-1": 179, "symmetry": "B1g", "relative_intensity": null, "raman_active": true, "kinetic_energy": "Gd 88%"}, {"frequency_cm-1": 188, "symmetry": "B1u (∥ c)", "relative_intensity": 3, "raman_active": false, "kinetic_energy": "Gd 69%, F 24%"}, {"frequency_cm-1": 189, "symmetry": "B2g", "relative_intensity": null, "raman_active": true, "kinetic_energy": "K 55%, O 25%"}, {"frequency_cm-1": 189, "symmetry": "B2u (∥ b)", "relative_intensity": 6, "raman_active": false, "kinetic_energy": "Gd 35%, O 27%, K 16%"}, {"frequency_cm-1": 201, "symmetry": "B2u (∥ b)", "relative_intensity": 0, "raman_active": false, "kinetic_energy": "O 75%", "motion": "turns CO₃ groups"}, {"frequency_cm-1": 202, "symmetry": "B3g", "relative_intensity": null, "raman_active": true, "kinetic_energy": "O 53%, K 32%"}, {"frequency_cm-1": 203, "symmetry": "Ag", "relative_intensity": null, "raman_active": true, "kinetic_energy": "F 75%, K 24%"}, {"frequency_cm-1": 207, "symmetry": "B1g", "relative_intensity": null, "raman_active": true, "kinetic_energy": "O 70%, Gd 18%", "motion": "turns CO₃ groups"}, {"frequency_cm-1": 214, "symmetry": "B2g", "relative_intensity": null, "raman_active": true, "kinetic_energy": "O 78%", "motion": "turns CO₃ groups"}, {"frequency_cm-1": 219, "symmetry": "B1u (∥ c)", "relative_intensity": 5, "raman_active": false, "kinetic_energy": "O 62%, F 22%, Gd 16%", "motion": "turns CO₃ groups"}, {"frequency_cm-1": 219, "symmetry": "B3g", "relative_intensity": null, "raman_active": true, "kinetic_energy": "O 78%"}, {"frequency_cm-1": 220, "symmetry": "B3u (∥ a)", "relative_intensity": 2, "raman_active": false, "kinetic_energy": "O 66%", "motion": "turns CO₃ groups"}, {"frequency_cm-1": 221, "symmetry": "Au", "relative_intensity": null, "raman_active": false, "kinetic_energy": "O 63%, F 20%", "motion": "turns CO₃ groups"}, {"frequency_cm-1": 225, "symmetry": "Ag", "relative_intensity": null, "raman_active": true, "kinetic_energy": "O 90%", "motion": "turns CO₃ groups"}, {"frequency_cm-1": 233, "symmetry": "B2g", "relative_intensity": null, "raman_active": true, "kinetic_energy": "O 81%", "motion": "turns CO₃ groups"}, {"frequency_cm-1": 244, "symmetry": "B1g", "relative_intensity": null, "raman_active": true, "kinetic_energy": "O 72%, C 15%", "motion": "shifts CO₃ groups"}, {"frequency_cm-1": 245, "symmetry": "B1u (∥ c)", "relative_intensity": 12, "raman_active": false, "kinetic_energy": "O 62%, Gd 15%", "motion": "shifts CO₃ groups"}, {"frequency_cm-1": 264, "symmetry": "B1g", "relative_intensity": null, "raman_active": true, "kinetic_energy": "F 46%, O 28%, Gd 23%"}, {"frequency_cm-1": 265, "symmetry": "B2g", "relative_intensity": null, "raman_active": true, "kinetic_energy": "O 49%, F 33%", "motion": "stretches Gd–O"}, {"frequency_cm-1": 267, "symmetry": "Ag", "relative_intensity": null, "raman_active": true, "kinetic_energy": "O 76%", "motion": "shifts CO₃ groups"}, {"frequency_cm-1": 268, "symmetry": "B3g", "relative_intensity": null, "raman_active": true, "kinetic_energy": "O 65%, F 28%", "motion": "stretches Gd–O"}, {"frequency_cm-1": 269, "symmetry": "B3u (∥ a)", "relative_intensity": 0, "raman_active": false, "kinetic_energy": "F 70%, O 27%", "motion": "stretches Gd–F"}, {"frequency_cm-1": 283, "symmetry": "B2u (∥ b)", "relative_intensity": 10, "raman_active": false, "kinetic_energy": "F 50%, O 43%"}, {"frequency_cm-1": 291, "symmetry": "B1u (∥ c)", "relative_intensity": 0, "raman_active": false, "kinetic_energy": "F 95%", "motion": "stretches Gd–F"}, {"frequency_cm-1": 292, "symmetry": "B1g", "relative_intensity": null, "raman_active": true, "kinetic_energy": "F 94%", "motion": "stretches Gd–F"}, {"frequency_cm-1": 295, "symmetry": "B3g", "relative_intensity": null, "raman_active": true, "kinetic_energy": "F 52%, O 42%"}, {"frequency_cm-1": 296, "symmetry": "Au", "relative_intensity": null, "raman_active": false, "kinetic_energy": "O 65%, C 18%, F 15%", "motion": "shifts CO₃ groups"}, {"frequency_cm-1": 311, "symmetry": "B3u (∥ a)", "relative_intensity": 2, "raman_active": false, "kinetic_energy": "O 75%, F 23%", "motion": "turns CO₃ groups"}, {"frequency_cm-1": 312, "symmetry": "B2g", "relative_intensity": null, "raman_active": true, "kinetic_energy": "F 62%, O 29%"}, {"frequency_cm-1": 319, "symmetry": "B3g", "relative_intensity": null, "raman_active": true, "kinetic_energy": "F 85%", "motion": "stretches Gd–F"}, {"frequency_cm-1": 321, "symmetry": "B3u (∥ a)", "relative_intensity": 17, "raman_active": false, "kinetic_energy": "F 83%", "motion": "stretches Gd–F"}, {"frequency_cm-1": 325, "symmetry": "B2u (∥ b)", "relative_intensity": 1, "raman_active": false, "kinetic_energy": "O 51%, F 45%"}, {"frequency_cm-1": 329, "symmetry": "Ag", "relative_intensity": null, "raman_active": true, "kinetic_energy": "F 86%", "motion": "stretches Gd–F"}, {"frequency_cm-1": 329, "symmetry": "Au", "relative_intensity": null, "raman_active": false, "kinetic_energy": "F 85%", "motion": "stretches Gd–F"}, {"frequency_cm-1": 381, "symmetry": "B1u (∥ c)", "relative_intensity": 1, "raman_active": false, "kinetic_energy": "F 94%", "motion": "stretches Gd–F"}, {"frequency_cm-1": 389, "symmetry": "B1g", "relative_intensity": null, "raman_active": true, "kinetic_energy": "F 92%", "motion": "stretches Gd–F"}, {"frequency_cm-1": 425, "symmetry": "B2g", "relative_intensity": null, "raman_active": true, "kinetic_energy": "F 89%", "motion": "stretches Gd–F"}, {"frequency_cm-1": 430, "symmetry": "B2u (∥ b)", "relative_intensity": 0, "raman_active": false, "kinetic_energy": "F 85%", "motion": "stretches Gd–F"}, {"frequency_cm-1": 433, "symmetry": "Ag", "relative_intensity": null, "raman_active": true, "kinetic_energy": "F 99%", "motion": "stretches Gd–F"}, {"frequency_cm-1": 434, "symmetry": "Au", "relative_intensity": null, "raman_active": false, "kinetic_energy": "F 98%", "motion": "stretches Gd–F"}, {"frequency_cm-1": 690, "symmetry": "B3u (∥ a)", "relative_intensity": 0, "raman_active": false, "kinetic_energy": "O 91%", "motion": "bends CO₃ groups"}, {"frequency_cm-1": 693, "symmetry": "B1u (∥ c)", "relative_intensity": 0, "raman_active": false, "kinetic_energy": "O 93%", "motion": "bends CO₃ groups"}, {"frequency_cm-1": 693, "symmetry": "B2u (∥ b)", "relative_intensity": 0, "raman_active": false, "kinetic_energy": "O 90%", "motion": "bends CO₃ groups"}, {"frequency_cm-1": 694, "symmetry": "B1g", "relative_intensity": null, "raman_active": true, "kinetic_energy": "O 92%", "motion": "bends CO₃ groups"}, {"frequency_cm-1": 694, "symmetry": "B3g", "relative_intensity": null, "raman_active": true, "kinetic_energy": "O 92%", "motion": "bends CO₃ groups"}, {"frequency_cm-1": 696, "symmetry": "B2g", "relative_intensity": null, "raman_active": true, "kinetic_energy": "O 91%", "motion": "bends CO₃ groups"}, {"frequency_cm-1": 697, "symmetry": "Ag", "relative_intensity": null, "raman_active": true, "kinetic_energy": "O 91%", "motion": "bends CO₃ groups"}, {"frequency_cm-1": 699, "symmetry": "Au", "relative_intensity": null, "raman_active": false, "kinetic_energy": "O 93%", "motion": "bends CO₃ groups"}, {"frequency_cm-1": 847, "symmetry": "B2u (∥ b)", "relative_intensity": 5, "raman_active": false, "kinetic_energy": "C 79%, O 21%", "motion": "bends CO₃ groups"}, {"frequency_cm-1": 848, "symmetry": "B3u (∥ a)", "relative_intensity": 0, "raman_active": false, "kinetic_energy": "C 79%, O 21%", "motion": "bends CO₃ groups"}, {"frequency_cm-1": 860, "symmetry": "B3g", "relative_intensity": null, "raman_active": true, "kinetic_energy": "C 78%, O 22%", "motion": "bends CO₃ groups"}, {"frequency_cm-1": 860, "symmetry": "B2g", "relative_intensity": null, "raman_active": true, "kinetic_energy": "C 77%, O 22%", "motion": "bends CO₃ groups"}, {"frequency_cm-1": 1087, "symmetry": "B1u (∥ c)", "relative_intensity": 0, "raman_active": false, "kinetic_energy": "O 99%", "motion": "stretches C–O symmetrically"}, {"frequency_cm-1": 1091, "symmetry": "Au", "relative_intensity": null, "raman_active": false, "kinetic_energy": "O 99%", "motion": "stretches C–O symmetrically"}, {"frequency_cm-1": 1092, "symmetry": "B1g", "relative_intensity": null, "raman_active": true, "kinetic_energy": "O 99%", "motion": "stretches C–O symmetrically"}, {"frequency_cm-1": 1097, "symmetry": "Ag", "relative_intensity": null, "raman_active": true, "kinetic_energy": "O 100%", "motion": "stretches C–O symmetrically"}, {"frequency_cm-1": 1370, "symmetry": "B1g", "relative_intensity": null, "raman_active": true, "kinetic_energy": "C 74%, O 26%", "motion": "stretches C–O antisymmetrically"}, {"frequency_cm-1": 1384, "symmetry": "Ag", "relative_intensity": null, "raman_active": true, "kinetic_energy": "C 73%, O 27%", "motion": "stretches C–O antisymmetrically"}, {"frequency_cm-1": 1389, "symmetry": "B1u (∥ c)", "relative_intensity": 100, "raman_active": false, "kinetic_energy": "C 75%, O 25%", "motion": "stretches C–O antisymmetrically"}, {"frequency_cm-1": 1447, "symmetry": "B3u (∥ a)", "relative_intensity": 76, "raman_active": false, "kinetic_energy": "C 73%, O 27%", "motion": "stretches C–O antisymmetrically"}, {"frequency_cm-1": 1457, "symmetry": "B3g", "relative_intensity": null, "raman_active": true, "kinetic_energy": "C 74%, O 26%", "motion": "stretches C–O antisymmetrically"}, {"frequency_cm-1": 1466, "symmetry": "B2u (∥ b)", "relative_intensity": 1, "raman_active": false, "kinetic_energy": "C 72%, O 28%", "motion": "stretches C–O antisymmetrically"}, {"frequency_cm-1": 1476, "symmetry": "B2g", "relative_intensity": null, "raman_active": true, "kinetic_energy": "C 73%, O 27%", "motion": "stretches C–O antisymmetrically"}, {"frequency_cm-1": 1508, "symmetry": "Au", "relative_intensity": null, "raman_active": false, "kinetic_energy": "C 71%, O 29%", "motion": "stretches C–O antisymmetrically"}]}, "ground_state": {"method": "r²SCAN", "program": "dft", "energy_above_hull_meV_per_atom": 0, "magnetic_order": "ferromagnetic", "kind_of_order_is_decided_in_this_method": false}, "notes_on_the_results": {"notes": ["The Born charges, as means over directions and each element's atoms, are 1.22 for K, 3.89 for Gd, 2.41 for C, −1.66 for O and −1.27 for F. A line's dipole needn't follow from the mean Born charges, since their principal values run from 0.42 to 3.57 for C, from −3.03 to −0.75 for O and from −1.80 to −0.82 for F.", "The lowest vibration at Γ, at 12 cm⁻¹, is too near zero to tell whether the crystal would distort.", "The remaining notes are on the crystal's structure and ground state.", "The magnetic order is undecided, since the lowest states are too close to rank with confidence.", "The gap depends on the order: in r²SCAN and on the same k-points, another state, with opposed spins and no net moment, has a gap that is 0.11 eV wider."]}, "run_times": {"this_property": ["r²SCAN finite-difference Γ-point phonons with their ground state (32 atoms, 24 k-points, spin-polarised): 7.6 min on 16 vCPUs (Intel Xeon).", "r²SCAN single point with Berry-phase polarisation, 26 runs (32 atoms, 4×4×4 k-mesh, spin-polarised): 27 s to 1.7 min each on 16 vCPUs (Intel Xeon), summing to 28 min.", "HSE06 single point (32 atoms, 9 k-points, spin-polarised): 45 s on 16 vCPUs (Intel Xeon).", "HSE06 DFPT permittivity and Born charges with their ground state (32 atoms, 9 k-points, further k-points of its own for the field's response, spin-polarised): 4.4 min on 32 vCPUs (Intel Xeon).", "Together these used 12 vCPU-hours."]}}